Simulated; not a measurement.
{"formula": "CsSCN", "space_group": "Pnma", "property": "relaxed structure and ground state", "method": {"name": "r²SCAN", "program": "dft", "in_general": "The crystal is relaxed with density functional theory in a plane-wave PAW code, using r²SCAN, a meta-GGA functional, with spin. DFT starts from a learned potential's guess (PET-MAD or PET-OMat) where that lies near the starting structure, and from the starting structure too where the guess goes far. A few collinear magnetic orders are tried wherever a moment survives, and the relaxation keeps the starting symmetry unless such an order lowers it. All this is at 0 K, for perfectly ordered crystals, without zero-point energy, spin–orbit coupling, a Hubbard U or long-range dispersion forces."}, "values": {"volume_Å3_per_atom": 26.71, "density_g_per_cm3": 2.97, "formation_energy_eV_per_atom": -0.563, "cohesive_energy_eV_per_atom": 4.57, "band_gap_eV": 4.76, "least_direct_gap_eV": 4.76, "magnetic_order": "none"}, "structure": {"cell": {"a": 8.06, "b": 6.307, "c": 8.409}, "sites": [["Cs", "4c", 0.1768, 0.25, 0.1081], ["C", "4c", 0.1744, 0.25, 0.56], ["N", "4c", 0.2876, 0.25, 0.4711], ["S", "4c", 0.0213, 0.25, 0.6869]], "relaxed_in": "r²SCAN", "starting_structure": "a calculated one from the Materials Project", "before_relaxation": {"space_group": "Pnma", "cell": {"a": 8.129, "b": 6.44, "c": 8.51}, "sites": [["Cs", "4c", 0.1805, 0.25, 0.1048], ["C", "4c", 0.1735, 0.25, 0.5589], ["N", "4c", 0.285, 0.25, 0.4678], ["S", "4c", 0.0241, 0.25, 0.6874]]}}, "notes_on_the_results": {"notes": ["Relaxed CsSCN: space group Pnma, 16 atoms in the primitive cell, 26.71 Å³ per atom, 2.97 g/cm³", "Neighbours: Cs has 4 N (1 at 3.18, 1 at 3.21 and 2 at 3.37 Å), 3 C (2 at 3.40 and 1 at 3.80 Å) and 6 S at 3.72 to 4.04 Å [2 more C at 4.25 to 4.29 Å]. C has 1 N at 1.18 Å, 1 S at 1.63 Å (N–C–S 178°) and 2 Cs at 3.40 Å. N has 1 C at 1.18 Å and 4 Cs (1 at 3.18, 1 at 3.21 and 2 at 3.37 Å). S has 1 C at 1.63 Å and 6 Cs at 3.72 to 4.04 Å.", "Formation energy: −0.563 eV per atom, from bcc Cs (space group Im-3m), graphite (space group P6_3/mmc), N₂ molecules and orthorhombic S₈ (space group Fddd).", "Magnetism: no moments survive from a start with parallel spins.", "Band gap (r²SCAN): 4.76 eV, direct, at a point near k = (0.01, 0.25, 0.5). The valence bands are as high at the zone-boundary point k = (0, 0.5, 0.5), to within 0.01 eV. Here k is in the reciprocal axes of the conventional cell."]}, "run_times": {"this_calculation": ["r²SCAN single point, 2 runs (16 atoms): 12 s (96 k-points) and 16 s (24 k-points, spin-polarised) on 4 vCPUs (Intel Xeon).", "r²SCAN relaxation (16 atoms, 24 k-points, 5 steps): 12 s on 4 vCPUs (Intel Xeon).", "r²SCAN single point with band energies, 2 runs (16 atoms, 24 k-points): 4 s (bands at 30 k-points) and 6 s (bands at 58 k-points) on 16 vCPUs (AMD EPYC).", "r²SCAN single point with band energies (16 atoms, 24 k-points, bands at 27 k-points): 11 s on 4 vCPUs (Intel Xeon).", "Together these used 6.1 vCPU-minutes."]}}